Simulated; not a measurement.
{"formula": "LaNi2B2C", "space_group": "I4/mmm", "property": "orbital make-up of the electronic states", "method": {"name": "r²SCAN, with Löwdin's projections of the states", "program": "our DFT code", "known_error": "In our tests on 61 crystals, our DFT code and VASP agreed within 0.05 eV on a centre and 1 point on a share nine times in ten, but another choice of orbitals often changes a share by 10 to 60% of itself, and typically moves a centre by 0.1 eV, or by 0.3 for an early metal's d and 0.7 for a metal's p."}, "notes": ["Our DFT code projects the states on free atoms' orbitals, made orthogonal by Löwdin's method, and our own script averages over energy, so counts and shares are approximate.", "A shell's centre is the mean energy of the middle 80% of its filled states, over all its element's atoms, and its marks are the means around their 10% and 90% points. Its count includes its share of the bonds, so a formally empty shell has one too.", "Energies are from the Fermi level, and states are counted down to −12 eV, or −17 for La 5d, B 2p and C 2p. A shell may have gaps between its marks, so its centre is a mean and needn't be a level. Weight in a distant band can pull a mark far out, and the centre too.", "Densities of states are of both spins, and are converged to about 5%, except beside narrow peaks and in dips. Those at the Fermi level are averaged over about 0.1 eV, so beside a steep edge they take in its tail.", "The rest of the states lies in shells that aren't named, such as most elements' outer s, or in no orbital, as between the atoms. Most metals' empty p shells aren't projected on, so their neighbours' counts and shares take in part of that weight.", "The d shell of La is wide enough to take in part of the neighbours' states, so its weight in the filled states and at the Fermi level can be too high.", "The f shell of La is empty in the free atom, so its count is mixed in from other states, and its weight in the filled states and at the Fermi level depends much on the projection."], "values": {"filled_shells": {"La 5d": {"electrons_per_atom": 2.0, "centre_eV": -3.7, "lower_mark_eV": -10.5, "upper_mark_eV": -0.8}, "La 4f": {"electrons_per_atom": 0.2, "centre_eV": -2.38, "lower_mark_eV": -6.0, "upper_mark_eV": -0.5}, "Ni 3d": {"electrons_per_atom": 8.8, "centre_eV": -2.23, "lower_mark_eV": -4.1, "upper_mark_eV": -1.2}, "B 2p": {"electrons_per_atom": 2.5, "centre_eV": -4.53, "lower_mark_eV": -8.6, "upper_mark_eV": -2.1}, "C 2p": {"electrons_per_atom": 3.3, "centre_eV": -4.74, "lower_mark_eV": -9.6, "upper_mark_eV": -1.3}}, "states_at_the_fermi_level_per_eV_per_atom": 0.36, "mean_states_per_eV_per_atom_in_ranges_from_the_fermi_level": {"−1.5 to 0 eV": 0.56, "−0.3 to 0 eV": 0.42, "0 to 0.3 eV": 0.32, "0 to 1.5 eV": 0.38}, "shares_at_the_fermi_level_percent": {"Ni 3d": 51, "La 5d": 18, "B 2p": 17, "La 4f": 3, "C 2p": 3, "the rest": 8}, "states_at_the_fermi_level_per_eV_per_atom_of_its_element": {"La 5d": 0.39, "La 4f": 0.06, "Ni 3d": 0.55, "B 2p": 0.18, "C 2p": 0.056}}, "structure": {"cell": {"a": 3.779, "c": 9.776}, "sites": [["La", "2a", 0, 0, 0], ["Ni", "4d", 0, 0.5, 0.25], ["B", "4e", 0, 0, 0.3475], ["C", "2b", 0, 0, 0.5]], "relaxed_in": "r²SCAN", "starting_structure": "a calculated one from the Materials Project"}, "ground_state": {"method": "r²SCAN", "program": "our DFT code", "energy_above_hull_meV_per_atom": 3, "magnetic_order": "none"}, "notes_on_the_results": {"notes": ["Within 1.5 eV of the Fermi level the density of states, per eV and atom and averaged over about 0.1 eV, is highest (1.92) at the lower end of that range. Within 1.5 eV of the Fermi level it is lowest (0.15) at −0.60 eV."]}, "run_times": {"this_property": ["Our DFT code, r²SCAN single point with density of states (6 atoms, 10×10×10 k-mesh, 19×19×19 k-mesh for the density of states): 6 s on 16 vCPUs (AMD EPYC)."]}}